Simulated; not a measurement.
{"formula": "Fe2O(CO3)2", "space_group": "P321", "property": "altermagnetism and spin splitting", "method": {"name": "r²SCAN+U (U = 2.5 eV on Fe)", "program": "dft", "known_error": "Its classing of a given order agreed with a second analysis for all 137 antiferromagnets in our tests, and r²SCAN overstated the largest splitting by 40% in the one metal that we set against photoemission (Yang et al., arXiv:2405.12575)."}, "notes": ["These values belong to the calculated collinear order, which may well not be the real one, and another order would have others.", "The remaining notes are on the crystal's structure and ground state.", "In our tests on oxides, the gap in r²SCAN with a U missed measured ones by 0.5 eV on average, and was about as often too wide as too narrow.", "r²SCAN+U can choose the wrong magnetic order, or give one to a crystal that really has none."], "caution": "Some of these results are doubtful; see the notes after them.", "values": {"is_altermagnet": true, "largest_spin_moment_within_a_sphere_μB": 3.66, "wave_type": "g", "mean_splitting_in_the_top_1_eV_of_filled_states_eV": 0.006, "mean_splitting_in_the_bottom_1_eV_of_empty_states_eV": 0.001, "largest_splitting_in_those_filled_states_eV": 0.084, "is_clearly_below_other_sorts_of_order": false, "best_other_order_less_best_altermagnet_meV_per_magnetic_atom": 0.2}, "structure": {"cell": {"a": 8.19, "c": 10.177}, "sites": [["Fe", "2c", 0, 0, 0.1734], ["Fe", "2d", "1/3", "2/3", 0.276], ["Fe", "2d", "1/3", "2/3", 0.6234], ["C", "6g", 0.0106, 0.3368, 0.7438], ["O", "1a", 0, 0, 0], ["O", "2d", "1/3", "2/3", 0.4499], ["O", "6g", 0.085, 0.4995, 0.6896], ["O", "6g", 0.1017, 0.2483, 0.7517], ["O", "6g", 0.1574, 0.42, 0.2097]], "relaxed_in": "r²SCAN+U (U = 2.5 eV on Fe)", "starting_structure": "a calculated one from the Materials Project"}, "ground_state": {"method": "r²SCAN+U", "program": "dft", "energy_above_hull_meV_per_atom": 72, "magnetic_order": "antiferromagnetic"}, "notes_on_the_results": {"notes": ["In the calculated order, spins are opposed in all of the Fe1–Fe1 pairs at 3.53 Å and in all of the Fe2–Fe3 pairs at 3.54 Å. An element's sites are numbered as they come in the structure. The real crystal's pattern can be another.", "It is an altermagnet, of g-wave type. No translation or inversion takes one spin's atoms to the other's, but a twofold rotation does. So the two spins' bands are split, with a sign that changes across four surfaces through Γ. Of the orders that were searched, the best that isn't an altermagnet lies within 0.5 meV per Fe of it, which is too close to rank. That compares the best order of each sort on the structure and k-points of the search's rougher runs, and so leaves out what each gains by relaxing. An order that alternates from cell to cell is no altermagnet. For each of the 3 distinct ways to double the cell, the one that is most like this order was also run, with no atom moved from this order's own relaxed structure. The lowest of those, which alternates across the (001) planes, lies within 0.5 meV per Fe of it, which is too close to rank. The energy that is given for the best other order counts the lowest of the doubled cells too.", "The splittings leave out spin–orbit coupling, and are between each band and the same band of the other spin at its k-point. A mean splitting is over a mesh of 251 k-points that is skewed to keep off the planes where symmetry allows no splitting. The largest splitting found in the top 1 eV of the filled states is 0.084 eV, between −0.97 and −0.89 eV from the valence top, at a point near k = (0.36, 0.29, 0.25). Bands are paired in order of energy, which understates a splitting where they cross. Here k is in the reciprocal axes of the conventional cell.", "The remaining notes are on the crystal's structure and ground state.", "The crystal's relaxation began in space group C2 with 33 atoms in the primitive cell, and ended within 0.03 Å of the higher symmetry of space group P321."]}, "run_times": {"this_property": ["r²SCAN+U single point with band energies (33 atoms, 72 k-points, bands at 125 k-points, spin-polarised): 3.6 min on 16 vCPUs (AMD EPYC).", "r²SCAN+U single point, 4 runs (spin-polarised): from 41 s (33 atoms, 48 k-points) to 93 s (66 atoms, 24 k-points) on 16 vCPUs, summing to 4.3 min.", "Together these used 2.1 vCPU-hours."]}}